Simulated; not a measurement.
{"material": "amorphous SiO₂/largely crystalline HfO₂ with an oxide layer of 50% Li and 50% Mg", "family": "dipole layers between amorphous silica and largely crystalline hafnia", "design": {"dopant": "Li", "codopant": "Mg", "share": 50}, "added_cations_1e14_per_cm2": {"Li": 3.63, "Mg": 3.63}, "method": "Learned potentials made this structure. NEP89 quenched the two films, and PET-MAD relaxed them, and then, with every mass set to 25 u, melted the middle of the stack at 5000 K, held it at 3200 K for 4.5 ps, cooled it to 1400 K in 9 ps and then to 100 K, and relaxed it. r²SCAN at 500 eV (PAW, Γ point, dipole correction) then relaxed it for up to 12 steps, towards 0.12 eV/Å. Atoms tagged 0 stayed where the potentials put them, and those tagged 2 moved as one body. The undoped stacks' and crystalline oxides' values were calculated beforehand in the DFT code, with the same PAW files. A threshold shift is the vacuum step of a blank, which is the same stack with a layer of HfO₂, less this stack's.", "check_against_measurements": "This method missed its check: for six elements, differences between mean shifts were 0.32 V off, where 0.25 was allowed and predicting no change gives 0.44. That supports a large change's direction, and not its size. The other quantities are unchecked. No measured shift was compared for Li.", "limits": "There is no silicon channel, gate metal or fixed charge, and the layer was put at the interface by hand. The potentials have no explicit long-range electrostatics. PET-MAD's energies favour large dipoles more than r²SCAN's do, so it probably exaggerates differences between layers. The slab's free faces can set its gap. The melt's height is fixed by an assumed volume for each oxide, which the added thickness mostly repeats.", "note": "This is one small glass. Its step scatters from glass to glass by 0.6 to 1.2 V, depending on the layer, so only the mean of many is a prediction. A state's shares are as the DFT code divides it among the atoms, and another division would give other shares.", "zero_of_the_shifts": "The blank only adds HfO₂ to HfO₂, which should shift nothing, yet its vacuum step lies 0.26 ± 0.05 V from that of the stack with no layer, for an unknown cause. So the zero of these shifts is unsure by about that much, and those from the blank were mostly more negative than the measured ones.", "threshold_shift_of_all_cells_V": {"mean": -0.678, "standard_error": 0.085, "cells": 128, "mean_from_the_stack_with_no_layer": -0.414}, "r2SCAN": {"vacuum_step_hafnia_less_silica_eV": -2.266, "slab_gap_eV": 3.296, "highest_filled_state_shares": {"O": 0.94, "Si": 0.04, "Hf": 0.0, "Mg": 0.01, "Li": 0.0}, "lowest_empty_state_shares": {"O": 0.4, "Si": 0.0, "Hf": 0.6, "Mg": 0.0, "Li": 0.0}, "threshold_shift_V": 0.64, "largest_force_left_eV_per_angstrom": 0.079, "dopants": {"Li": {"effective_coordination_number": 3.28, "oxygen_bond_angstrom": 1.993, "share_of_its_oxygens_on_Si": 0.5, "share_of_its_oxygens_on_Hf": 0.75}, "Mg": {"effective_coordination_number": 4.14, "oxygen_bond_angstrom": 2.072, "share_of_its_oxygens_on_Si": 1.0, "share_of_its_oxygens_on_Hf": 0.25}}, "Si_O_Si_bridges": 39, "oxygens_on_one_Si": 18, "O_O_bonds": 0}, "structure_from_the_learned_potentials": {"cell_angstrom": [10.5, 10.5, 28.0], "elements": "O Si O O O O O O O O O O O Si Si Si O O Si Si O O O O Si Si O Si Si O Si O Si O O O O Si O Si Si O O O Si O O O O O Si O O O O O O O Si O Si O Si O O Si Si Si Si O O O O Hf O O O Hf O O O Hf O O Hf O O Hf Hf O O Hf O O O O Hf O O O O Hf Hf O Hf O Hf Hf O Hf O O O Hf O O Hf O O Hf O O O Hf Hf O Hf O O O O Hf Hf O O Hf O O O O O Hf O O Mg Li Li Mg Mg Mg O Li O O O O O Li", "tags": "10011000111011110011001000001110011011000111110101101001111000011100110012112122211122112221111112212122222121121222112122112111221221122111222111111111111111", "positions_angstrom": [[5.927, 1.006, 12.67], [8.002, 7.991, 6.14], [7.133, 3.147, 7.511], [8.031, 6.464, 9.58], [1.119, 6.959, 10.468], [8.863, 3.274, 5.604], [6.727, 7.056, 5.754], [1.797, 2.548, 8.59], [0.354, 9.328, 11.727], [4.818, 3.945, 12.361], [5.815, 5.235, 10.307], [3.029, 1.208, 6.676], [9.034, 0.568, 11.621], [4.73, 0.214, 11.996], [9.466, 4.872, 15.322], [3.363, 4.627, 12.497], [7.755, 9.486, 5.479], [6.931, 1.698, 5.254], [6.074, 4.862, 11.871], [4.538, 9.385, 14.689], [6.109, 5.636, 7.886], [7.339, 0.576, 7.615], [2.269, 3.472, 12.411], [2.779, 5.827, 8.492], [5.842, 5.8, 6.299], [6.678, 1.872, 8.382], [9.803, 2.257, 8.059], [6.895, 0.259, 6.056], [4.644, 8.881, 9.509], [1.933, 7.656, 12.863], [0.62, 7.672, 11.879], [10.271, 7.116, 8.272], [10.006, 3.238, 6.741], [0.128, 0.242, 9.383], [7.477, 4.123, 12.124], [5.298, 10.439, 6.058], [9.786, 3.317, 14.866], [9.426, 1.823, 15.411], [10.113, 4.796, 7.186], [2.876, 5.554, 6.892], [8.895, 7.682, 8.93], [7.069, 1.995, 9.887], [8.499, 1.022, 14.382], [4.469, 9.326, 13.021], [9.823, 10.069, 10.644], [1.291, 1.248, 13.182], [8.03, 8.326, 7.725], [3.249, 5.671, 11.192], [1.516, 6.285, 6.307], [3.716, 8.044, 15.202], [1.972, 1.961, 11.894], [4.183, 9.732, 8.224], [5.096, 9.93, 10.634], [0.881, 2.665, 6.092], [4.234, 6.1, 6.169], [9.019, 8.816, 10.042], [8.172, 5.521, 14.652], [3.427, 7.961, 10.101], [2.601, 6.547, 9.962], [3.01, 3.944, 6.699], [10.464, 6.344, 6.848], [6.355, 4.455, 5.484], [4.367, 0.51, 7.262], [9.828, 6.96, 12.435], [0.819, 2.178, 10.766], [6.437, 6.293, 9.293], [2.219, 2.569, 7.01], [7.271, 3.165, 5.898], [0.453, 1.829, 9.192], [5.812, 7.796, 9.302], [9.401, 7.14, 5.842], [5.075, 1.674, 8.164], [5.532, 1.612, 16.897], [9.102, 10.056, 22.318], [9.014, 7.648, 17.146], [7.631, 10.134, 18.055], [5.601, 8.592, 20.924], [9.091, 5.938, 18.562], [2.102, 0.815, 20.738], [2.102, 3.34, 20.926], [7.352, 0.849, 22.693], [7.071, 8.409, 17.233], [0.381, 5.617, 15.034], [9.144, 4.766, 16.91], [7.351, 7.473, 21.214], [3.85, 6.1, 22.685], [3.403, 3.086, 15.198], [1.818, 6.9, 14.749], [2.102, 10.057, 22.319], [3.853, 8.908, 22.745], [9.1, 0.809, 20.735], [5.769, 0.703, 18.585], [7.322, 1.968, 19.135], [0.287, 0.93, 15.453], [0.763, 8.478, 15.355], [7.239, 7.322, 18.997], [4.168, 3.04, 17.022], [3.852, 0.85, 22.689], [2.102, 8.59, 20.927], [3.835, 7.08, 19.063], [5.602, 6.066, 20.732], [2.042, 5.709, 18.725], [3.852, 2.225, 21.218], [9.102, 3.335, 20.929], [5.602, 4.809, 22.314], [7.349, 3.659, 22.744], [3.85, 7.476, 21.216], [2.216, 1.52, 15.044], [7.351, 8.907, 22.741], [3.848, 8.105, 17.338], [6.013, 9.351, 15.36], [0.353, 3.656, 22.744], [8.934, 2.045, 16.954], [5.603, 10.058, 22.318], [9.103, 8.586, 20.926], [0.349, 6.098, 22.694], [9.064, 0.94, 18.63], [3.663, 4.529, 18.433], [9.105, 6.059, 20.733], [1.933, 0.767, 18.602], [2.096, 6.064, 20.735], [3.852, 3.659, 22.744], [0.364, 4.763, 18.748], [0.466, 8.428, 17.287], [0.351, 7.47, 21.219], [3.284, 5.66, 13.736], [5.686, 5.613, 18.552], [6.044, 6.322, 12.635], [0.352, 8.906, 22.746], [7.351, 6.1, 22.685], [2.412, 9.463, 17.764], [2.101, 4.808, 22.317], [7.35, 2.222, 21.219], [0.411, 7.288, 19.048], [5.747, 4.31, 16.942], [0.352, 2.221, 21.218], [5.602, 3.342, 20.924], [0.056, 10.143, 18.207], [3.88, 1.653, 18.999], [0.332, 1.986, 19.118], [5.604, 0.816, 20.737], [9.102, 4.807, 22.318], [0.35, 0.847, 22.69], [3.606, 0.151, 15.079], [8.244, 5.954, 12.776], [6.691, 0.621, 14.443], [6.392, 5.385, 15.403], [4.126, 7.262, 12.577], [7.47, 1.963, 11.717], [10.06, 0.233, 13.326], [7.455, 4.802, 18.901], [10.488, 3.336, 17.682], [5.245, 9.334, 18.056], [2.168, 1.98, 17.073], [5.628, 6.94, 16.96], [3.35, 1.089, 11.675], [2.103, 6.84, 16.984], [7.465, 3.416, 17.548]]}, "structure_after_r2SCAN": {"cell_angstrom": [10.5, 10.5, 28.0], "elements": "O Si O O O O O O O O O O O Si Si Si O O Si Si O O O O Si Si O Si Si O Si O Si O O O O Si O Si Si O O O Si O O O O O Si O O O O O O O Si O Si O Si O O Si Si Si Si O O O O Hf O O O Hf O O O Hf O O Hf O O Hf Hf O O Hf O O O O Hf O O O O Hf Hf O Hf O Hf Hf O Hf O O O Hf O O Hf O O Hf O O O Hf Hf O Hf O O O O Hf Hf O O Hf O O O O O Hf O O Mg Li Li Mg Mg Mg O Li O O O O O Li", "tags": "10011000111011110011001000001110011011000111110101101001111000011100110012112122211122112221111112212122222121121222112122112111221221122111222111111111111111", "positions_angstrom": [[5.888, 1.036, 12.643], [8.002, 7.991, 6.14], [7.133, 3.147, 7.511], [8.021, 6.473, 9.593], [1.106, 7.007, 10.449], [8.863, 3.274, 5.604], [6.727, 7.056, 5.754], [1.797, 2.548, 8.59], [0.337, 9.363, 11.714], [4.768, 4.012, 12.406], [5.769, 5.273, 10.314], [3.029, 1.208, 6.676], [9.013, 0.595, 11.593], [4.687, 0.245, 11.977], [9.332, 4.952, 15.312], [3.3, 4.669, 12.526], [7.755, 9.486, 5.479], [6.931, 1.698, 5.254], [6.017, 4.916, 11.882], [4.431, 9.444, 14.688], [6.109, 5.636, 7.886], [7.339, 0.576, 7.615], [2.23, 3.488, 12.437], [2.779, 5.827, 8.492], [5.842, 5.8, 6.299], [6.678, 1.872, 8.382], [9.803, 2.257, 8.059], [6.895, 0.259, 6.056], [4.642, 8.883, 9.506], [1.897, 7.71, 12.852], [0.599, 7.715, 11.853], [10.271, 7.116, 8.272], [10.006, 3.238, 6.741], [0.143, 0.252, 9.382], [7.419, 4.176, 12.134], [5.298, 10.439, 6.058], [9.61, 3.398, 14.832], [9.306, 1.893, 15.372], [10.113, 4.796, 7.186], [2.876, 5.554, 6.892], [8.895, 7.682, 8.93], [7.057, 2.004, 9.887], [8.424, 1.054, 14.331], [4.393, 9.386, 13.026], [9.807, 10.093, 10.626], [1.261, 1.255, 13.155], [8.03, 8.326, 7.725], [3.18, 5.679, 11.205], [1.516, 6.285, 6.307], [3.586, 8.122, 15.203], [1.94, 1.99, 11.881], [4.183, 9.732, 8.224], [5.071, 9.927, 10.644], [0.881, 2.665, 6.092], [4.234, 6.1, 6.169], [9.024, 8.82, 10.038], [8.062, 5.635, 14.632], [3.44, 7.949, 10.112], [2.581, 6.556, 9.953], [3.01, 3.944, 6.699], [10.464, 6.344, 6.848], [6.355, 4.455, 5.484], [4.367, 0.51, 7.262], [9.817, 6.995, 12.429], [0.792, 2.22, 10.756], [6.427, 6.304, 9.29], [2.219, 2.569, 7.01], [7.271, 3.165, 5.898], [0.449, 1.839, 9.184], [5.817, 7.814, 9.288], [9.401, 7.14, 5.842], [5.075, 1.674, 8.164], [5.37, 1.693, 16.918], [8.916, 10.095, 22.31], [8.85, 7.716, 17.149], [7.451, 10.194, 18.065], [5.416, 8.632, 20.917], [8.917, 6.004, 18.547], [1.916, 0.855, 20.73], [1.917, 3.38, 20.919], [7.167, 0.889, 22.686], [6.905, 8.474, 17.228], [0.269, 5.665, 15.05], [8.989, 4.838, 16.898], [7.165, 7.513, 21.207], [3.665, 6.14, 22.678], [3.278, 3.167, 15.204], [1.696, 6.961, 14.729], [1.917, 10.097, 22.312], [3.668, 8.947, 22.738], [8.914, 0.849, 20.727], [5.594, 0.764, 18.585], [7.149, 2.033, 19.128], [0.192, 1.046, 15.415], [0.616, 8.54, 15.324], [7.061, 7.386, 18.997], [4.01, 3.118, 17.034], [3.667, 0.889, 22.682], [1.917, 8.63, 20.919], [3.65, 7.152, 19.063], [5.417, 6.106, 20.725], [1.864, 5.778, 18.713], [3.666, 2.264, 21.211], [8.916, 3.375, 20.922], [5.416, 4.849, 22.307], [7.163, 3.699, 22.737], [3.665, 7.516, 21.208], [2.129, 1.587, 15.026], [7.165, 8.947, 22.734], [3.679, 8.173, 17.337], [5.918, 9.382, 15.35], [0.168, 3.696, 22.737], [8.781, 2.089, 16.913], [5.417, 10.098, 22.31], [8.918, 8.626, 20.919], [0.164, 6.137, 22.687], [8.883, 1.006, 18.607], [3.492, 4.605, 18.438], [8.92, 6.099, 20.726], [1.753, 0.827, 18.587], [1.911, 6.104, 20.728], [3.667, 3.699, 22.736], [0.19, 4.829, 18.753], [0.307, 8.492, 17.257], [0.166, 7.51, 21.212], [3.192, 5.712, 13.757], [5.511, 5.685, 18.543], [5.978, 6.384, 12.629], [0.167, 8.946, 22.738], [7.166, 6.14, 22.678], [2.235, 9.521, 17.766], [1.916, 4.848, 22.31], [7.165, 2.262, 21.212], [0.246, 7.354, 19.034], [5.58, 4.398, 16.931], [0.167, 2.261, 21.211], [5.416, 3.381, 20.916], [-0.126, 10.224, 18.135], [3.704, 1.718, 19.015], [0.152, 2.043, 19.106], [5.419, 0.855, 20.73], [8.916, 4.847, 22.31], [0.164, 0.887, 22.682], [3.529, 0.222, 15.091], [8.191, 6.033, 12.748], [6.663, 0.559, 14.342], [6.249, 5.451, 15.34], [4.066, 7.315, 12.552], [7.441, 2.012, 11.709], [10.023, 0.261, 13.305], [7.282, 4.875, 18.886], [10.304, 3.403, 17.668], [5.073, 9.402, 18.041], [2.047, 2.019, 17.062], [5.458, 7.014, 16.962], [3.32, 1.126, 11.64], [1.947, 6.908, 16.964], [7.282, 3.494, 17.515]]}, "run_times": ["melt and quench of 2 cells with the learned potential PET-MAD, 64 runs (158 atoms): 2,810 to 4,881 s each on 4 vCPUs (AMD EPYC, Intel Xeon).", "r²SCAN relaxation, 128 runs (158 atoms): 86 to 916 s each on 16 vCPUs (AMD EPYC, Intel Xeon).", "HSE06 single point, 4 runs (158 atoms): 367 to 1,049 s each on 16 vCPUs (AMD EPYC, Intel Xeon)."]}